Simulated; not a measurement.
{"formula": "YF3", "space_group": "P6_3cm", "property": "electric field gradients and quadrupole couplings", "method": {"name": "r²SCAN", "program": "dft", "known_error": "In our tests on 74 crystals, 83 quadrupole couplings of various elements lay typically 10% from the measured ones, and within 25% four times in five, though small ones can be far off."}, "notes": ["The gradients are for atoms at rest. Vzz is the tensor's principal value of largest size. A site's number counts its element's sites in the structure's order.", "The remaining notes are on the crystal's structure and ground state.", "The gap of a halide in r²SCAN is typically 25 to 35% too narrow, by our tests."], "caution": "Some of these results are doubtful; see the notes after them.", "structure": {"cell": {"a": 6.763, "c": 6.949}, "sites": [["Y", "6c", 0.3245, 0, 0], ["F", "2a", 0, 0, 0.0734], ["F", "4b", "1/3", "2/3", 0.4561], ["F", "6c", 0.2716, 0, 0.3311], ["F", "6c", 0.3852, 0, 0.6737]], "relaxed_in": "r²SCAN", "starting_structure": "a guess, made by putting other elements into another crystal's structure, and relaxing or resizing it with learned potentials"}, "values": {"sites": {"Y": {"Vzz_1e21_V_per_m2": -3.79, "asymmetry": 0.94}, "F1": {"Vzz_1e21_V_per_m2": -5.67, "asymmetry": 0.0, "Vzz_axis": "along c"}, "F2": {"Vzz_1e21_V_per_m2": -4.21, "asymmetry": 0.0, "Vzz_axis": "along c"}, "F3": {"Vzz_1e21_V_per_m2": -4.08, "asymmetry": 0.15, "Vzz_axis": "at 80° to its shortest bond (to Y)"}, "F4": {"Vzz_1e21_V_per_m2": 2.43, "asymmetry": 0.33, "Vzz_axis": "at 22° to its shortest bond (to Y)"}}}, "ground_state": {"method": "r²SCAN", "program": "dft", "energy_above_hull_meV_per_atom": 29, "magnetic_order": "none"}, "notes_on_the_results": {"notes": ["By Löwdin's projections, F1's p orbital along the axis of Vzz holds 1.91 electrons, and the two across it 1.84 each on average; F2's p orbital along the axis of Vzz holds 1.91 electrons, and the two across it 1.85 each on average; F3's p orbital along the axis of Vzz holds 1.91 electrons, and the two across it 1.86 each on average. These counts move charge from anions to cations, so they compare only between sites with like neighbours, and to about 0.03 electron. In our tests an imbalance of under 0.2 electron followed the gradient poorly.", "Where the asymmetry is near 1, Vzz's sign and axis say little.", "The remaining notes are on the crystal's structure and ground state.", "The crystal lies 29 meV per atom above another structure of this formula, a measured one (COD 4124705) in space group Pnma."]}, "run_times": {"this_property": ["r²SCAN single point with electric field gradients (24 atoms, 6×6×6 k-mesh): 23 s on 4 vCPUs (AMD EPYC).", "r²SCAN single point (24 atoms, 6×6×6 k-mesh): 36 s on 4 vCPUs (AMD EPYC).", "Together these used 3.9 vCPU-minutes."]}}